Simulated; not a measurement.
{"material": "amorphous SiO₂/largely crystalline HfO₂ with an oxide layer of 50% Dy and 50% Gd, at 3.6×10¹⁴ cations/cm²", "family": "thinner and thicker dipole layers between amorphous silica and largely crystalline hafnia", "design": {"dopant": "Dy", "codopant": "Gd", "share": 50, "cations": 4}, "added_cations_1e14_per_cm2": {"Dy": 1.81, "Gd": 1.81}, "method": "Learned potentials made this structure. NEP89 quenched the two films, and PET-MAD relaxed them, and then, with every mass set to 25 u, melted the middle of the stack at 5000 K, held it at 3200 K for 4.5 ps, cooled it to 1400 K in 9 ps and then to 100 K, and relaxed it. r²SCAN in VASP at 420 eV (PAW, Γ point, dipole correction) then relaxed it for up to 12 steps, towards 0.12 eV/Å. Atoms tagged 0 stayed where the potentials put them, and those tagged 2 moved as one body. A threshold shift is the vacuum step of a blank, which is the same stack with a layer of HfO₂, less this stack's. The learned potential is poor for open 4f shells, so it melted Y in place of Dy, and only the DFT relaxation tells the two apart. There Dy is trivalent, with its 4f electrons held in the core, so their levels are left out of the gap. The learned potential is poor for open 4f shells, so it melted Y in place of Gd, and only the DFT relaxation tells the two apart. There Gd is trivalent, with its 4f electrons held in the core, so their levels are left out of the gap. Our DFT code has no PAW file of Eu, Gd or Yb with 4f in the core, so VASP calculated these cells. The undoped ones are our DFT code's. The blank's layer has as many cations as this one. What HSE06 adds to the blank is taken from a blank with eight. No cell was tested for whether bonds still join the silica to the hafnia.", "check_against_measurements": "At this dose the method failed its check. With La, Al and Y, mean shifts from the blank were 0.165 V off, where predicting no shift gives 0.166, though the three came out in the measured order. From the stack with no layer, which wasn't the check's zero, they were 0.05 V off. The measured values were interpolated or scaled from other doses, and the other elements and quantities are unchecked at this one. Measured with Dy alone, in other stacks: about −0.25 V from a 1 nm cap, of which an unknown share reached the interface (Van Elshocht et al., Journal of Vacuum Science and Technology B 27, 209, 2009). Measured with Gd alone, in other stacks: about −0.35 V from a cap of unknown dose, though +0.11 V without the gate's silicon overlayer (Caraveo-Frescas et al., Applied Physics Letters, 2012).", "limits": "There is no silicon channel, gate metal or fixed charge, and the layer was put at the interface by hand. The potentials have no explicit long-range electrostatics. PET-MAD's energies favour large dipoles more than r²SCAN's do, so it probably exaggerates differences between layers. The slab's free faces can set its gap. The melt's height is fixed by an assumed volume for each oxide, which the added thickness mostly repeats.", "note": "This is one small glass. Its step scatters from glass to glass by 0.6 to 1.2 V, depending on the layer, so only the mean of many is a prediction. A state's shares are of its weight inside VASP's PAW spheres, and another division would give other shares.", "caution": "Some of these results are doubtful; see the notes after them.", "zero_of_the_shifts": "The blank only adds HfO₂ to HfO₂, which should shift nothing, yet its vacuum step lies 0.21 ± 0.05 V from that of the stack with no layer, for an unknown cause. So the zero of these shifts is unsure by about that much, and those from the blank were mostly more negative than the measured ones.", "threshold_shift_of_all_cells_V": {"mean": -0.305, "standard_error": 0.072, "cells": 127, "mean_from_the_stack_with_no_layer": -0.09}, "r2SCAN": {"vacuum_step_hafnia_less_silica_eV": -1.641, "slab_gap_eV": 3.48, "highest_filled_state_shares": {"O": 0.83, "Si": 0.0, "Hf": 0.02, "Gd": 0.1, "Dy": 0.04}, "lowest_empty_state_shares": {"O": 0.14, "Si": 0.0, "Hf": 0.86, "Gd": 0.0, "Dy": 0.0}, "threshold_shift_V": 0.37, "largest_force_left_eV_per_angstrom": 0.076, "dopants": {"Dy": {"effective_coordination_number": 4.98, "oxygen_bond_angstrom": 2.236, "share_of_its_oxygens_on_Si": 0.44, "share_of_its_oxygens_on_Hf": 0.56}, "Gd": {"effective_coordination_number": 5.25, "oxygen_bond_angstrom": 2.274, "share_of_its_oxygens_on_Si": 0.67, "share_of_its_oxygens_on_Hf": 0.22}}, "Si_O_Si_bridges": 43, "oxygens_on_one_Si": 10, "O_O_bonds": 0}, "structure_from_the_learned_potentials": {"cell_angstrom": [10.5, 10.5, 28.0], "elements": "O O Si Si O O O O O Si O O O Si Si Si O O Si O Si O O Si O Si O Si O O O O O O O Si Si O Si O Si Si Si O O O Si Si O Si O O O O Si O O Si O O O O O O Si O O O O O Si O Hf O O O O Hf Hf Hf O O O O O Hf O Hf O Hf O O O O Hf Hf O O Hf O O O Hf Hf Hf O O O O Hf O O Hf O O Hf Hf O O O O O O O O Hf O Hf O O O O Hf O O O Hf Hf O Hf O O Hf O O O O O Gd Dy Dy Gd O O", "tags": "0101110001010011111010110011101101100000001000010100000110111011010100112212122211112121211122221212111212221122211211221221111211121221222112121111111111", "positions_angstrom": [[4.548, 9.423, 6.295], [9.864, 3.44, 9.373], [1.286, 8.733, 8.904], [0.755, 2.665, 9.784], [3.176, 10.216, 15.188], [3.404, 0.505, 10.307], [8.358, 1.677, 8.465], [8.595, 7.397, 7.759], [8.01, 4.345, 7.57], [4.784, 6.254, 10.224], [7.079, 8.586, 5.806], [0.979, 1.545, 10.964], [4.397, 6.359, 8.682], [4.321, 5.8, 7.186], [6.239, 7.849, 12.227], [2.457, 0.71, 14.006], [9.126, 8.67, 10.228], [9.718, 7.783, 12.779], [0.14, 6.402, 13.233], [0.946, 1.65, 8.447], [9.356, 7.385, 9.238], [2.76, 8.645, 8.217], [5.94, 1.306, 9.738], [3.749, 3.474, 13.834], [8.089, 6.135, 5.579], [7.242, 4.876, 6.226], [7.368, 8.984, 12.077], [4.28, 1.757, 9.789], [3.389, 7.129, 15.416], [6.336, 0.711, 5.323], [5.266, 7.655, 10.927], [3.519, 5.701, 11.014], [6.229, 2.314, 7.363], [7.815, 4.084, 11.591], [4.326, 2.909, 10.85], [0.662, 1.818, 6.837], [0.393, 9.435, 6.23], [3.767, 2.085, 8.297], [6.037, 2.273, 5.765], [2.039, 2.406, 6.261], [8.977, 3.139, 8.034], [6.831, 1.205, 8.363], [1.991, 0.247, 11.072], [0.237, 0.528, 5.93], [6.647, 10.227, 7.742], [4.456, 2.57, 5.624], [3.451, 2.866, 6.88], [9.003, 8.98, 11.844], [1.895, 8.942, 5.788], [2.218, 4.899, 11.532], [9.952, 2.892, 6.752], [6.951, 3.549, 5.254], [3.434, 4.455, 7.162], [9.718, 8.455, 5.636], [8.378, 7.651, 6.171], [1.032, 1.137, 14.551], [1.644, 3.935, 10.318], [3.227, 8.516, 6.643], [9.522, 10.352, 12.455], [1.186, 6.07, 12.024], [2.302, 10.363, 12.612], [3.613, 6.975, 6.315], [5.261, 3.9, 13.451], [6.106, 5.307, 10.167], [6.135, 9.835, 6.245], [8.681, 6.148, 10.055], [0.512, 7.299, 9.081], [0.701, 6.97, 14.677], [0.296, 9.447, 7.843], [5.799, 5.492, 6.62], [7.509, 5.502, 10.961], [1.36, 9.46, 10.328], [1.448, 0.076, 21.217], [5.282, 8.831, 20.738], [7.93, 6.862, 15.239], [0.079, 0.08, 22.69], [8.454, 10.367, 15.279], [9.285, 1.826, 22.317], [1.447, 7.076, 21.216], [9.285, 8.825, 22.32], [1.142, 6.897, 18.881], [6.73, 1.855, 17.17], [0.922, 8.872, 16.566], [5.872, 8.796, 16.732], [5.328, 7.079, 22.696], [4.468, 8.636, 15.203], [8.139, 0.076, 22.745], [5.047, 5.161, 18.586], [2.56, 1.826, 20.933], [10.47, 5.299, 18.644], [4.08, 3.295, 18.264], [4.048, 0.346, 18.126], [0.08, 7.079, 22.69], [8.139, 3.577, 22.744], [4.032, 8.825, 22.321], [6.696, 7.077, 21.222], [3.256, 8.538, 17.662], [0.032, 5.332, 20.732], [2.143, 10.319, 17.281], [7.808, 1.827, 20.933], [3.611, 1.829, 13.713], [8.536, 8.593, 17.314], [7.821, 3.706, 17.389], [1.447, 3.577, 21.216], [4.966, 8.982, 18.618], [8.139, 7.076, 22.746], [5.328, 0.078, 22.694], [7.808, 5.328, 20.932], [3.328, 3.813, 15.366], [5.362, 1.802, 18.623], [7.81, 8.826, 20.934], [5.328, 3.578, 22.696], [4.032, 5.326, 22.322], [8.645, 5.758, 17.922], [1.347, 3.69, 19.081], [4.032, 1.825, 22.322], [7.811, 10.47, 17.137], [5.96, 7.115, 18.876], [0.033, 8.831, 20.733], [5.282, 5.331, 20.738], [3.363, 5.684, 17.725], [0.079, 3.578, 22.688], [2.887, 3.577, 22.744], [5.376, 8.203, 13.54], [9.347, 0.854, 17.792], [0.239, 1.894, 18.658], [8.61, 3.51, 15.676], [6.697, 0.076, 21.222], [6.466, 10.435, 19.011], [6.452, 3.6, 19.146], [9.361, 3.423, 18.624], [2.887, 0.076, 22.744], [1.909, 7.049, 16.782], [0.032, 1.831, 20.731], [2.561, 8.827, 20.93], [1.327, 0.15, 19.073], [9.284, 5.326, 22.318], [6.696, 3.577, 21.222], [5.281, 1.832, 20.738], [2.479, 3.81, 17.099], [1.658, 1.883, 17.151], [2.886, 7.076, 22.743], [7.346, 7.019, 17.069], [2.56, 5.327, 20.931], [2.591, 4.077, 12.865], [0.955, 5.172, 16.854], [7.612, 2.356, 13.459], [9.673, 5.16, 13.411], [6.24, 2.633, 11.893], [9.373, 1.387, 14.005], [9.591, 8.424, 15.193], [7.738, 4.616, 13.986], [6.275, 5.138, 16.993], [7.088, 6.425, 12.296]]}, "structure_after_r2SCAN": {"cell_angstrom": [10.5, 10.5, 28.0], "elements": "O O Si Si O O O O O Si O O O Si Si Si O O Si O Si O O Si O Si O Si O O O O O O O Si Si O Si O Si Si Si O O O Si Si O Si O O O O Si O O Si O O O O O O Si O O O O O Si O Hf O O O O Hf Hf Hf O O O O O Hf O Hf O Hf O O O O Hf Hf O O Hf O O O Hf Hf Hf O O O O Hf O O Hf O O Hf Hf O O O O O O O O Hf O Hf O O O O Hf O O O Hf Hf O Hf O O Hf O O O O O Gd Dy Dy Gd O O", "tags": "0101110001010011111010110011101101100000001000010100000110111011010100112212122211112121211122221212111212221122211211221221111211121221222112121111111111", "positions_angstrom": [[4.548, 9.423, 6.295], [9.883, 3.428, 9.371], [1.286, 8.733, 8.904], [0.762, 2.637, 9.785], [3.231, 9.984, 15.081], [3.382, 0.514, 10.286], [8.358, 1.677, 8.465], [8.595, 7.397, 7.759], [8.01, 4.345, 7.57], [4.877, 6.197, 10.185], [7.079, 8.586, 5.806], [0.964, 1.513, 10.976], [4.397, 6.359, 8.682], [4.321, 5.8, 7.186], [6.342, 7.674, 12.231], [2.6, 0.554, 13.923], [9.109, 8.566, 10.243], [9.813, 7.534, 12.722], [0.224, 6.143, 13.147], [0.946, 1.65, 8.447], [9.366, 7.31, 9.223], [2.76, 8.645, 8.217], [5.918, 1.238, 9.715], [3.899, 3.246, 13.762], [8.089, 6.135, 5.579], [7.242, 4.876, 6.226], [7.484, 8.81, 12.191], [4.273, 1.758, 9.779], [3.393, 6.794, 15.218], [6.336, 0.711, 5.323], [5.372, 7.581, 10.921], [3.682, 5.571, 11.025], [6.229, 2.314, 7.363], [7.759, 3.881, 11.451], [4.397, 2.898, 10.847], [0.662, 1.818, 6.837], [0.393, 9.435, 6.23], [3.767, 2.085, 8.297], [6.037, 2.273, 5.765], [2.039, 2.406, 6.261], [8.977, 3.139, 8.034], [6.831, 1.205, 8.363], [1.982, 0.219, 11.054], [0.237, 0.528, 5.93], [6.647, 10.227, 7.742], [4.456, 2.57, 5.624], [3.451, 2.866, 6.88], [9.106, 8.793, 11.867], [1.895, 8.942, 5.788], [2.386, 4.745, 11.505], [9.952, 2.892, 6.752], [6.951, 3.549, 5.254], [3.434, 4.455, 7.162], [9.718, 8.455, 5.636], [8.378, 7.651, 6.171], [1.222, 1.133, 14.444], [1.738, 3.852, 10.278], [3.227, 8.516, 6.643], [9.707, 10.114, 12.51], [1.36, 5.913, 12.015], [2.355, 10.226, 12.546], [3.613, 6.975, 6.315], [5.418, 3.684, 13.438], [6.205, 5.293, 9.991], [6.135, 9.835, 6.245], [8.764, 6.022, 10.018], [0.512, 7.299, 9.081], [0.719, 6.641, 14.644], [0.296, 9.447, 7.843], [5.799, 5.492, 6.62], [7.562, 5.34, 10.862], [1.335, 9.445, 10.322], [1.433, -0.289, 21.02], [5.268, 8.465, 20.541], [8.007, 6.546, 15.112], [0.065, -0.286, 22.493], [8.544, 10.113, 15.187], [9.27, 1.46, 22.12], [1.432, 6.711, 21.019], [9.27, 8.459, 22.123], [1.154, 6.544, 18.693], [6.745, 1.509, 17.002], [0.97, 8.567, 16.412], [5.922, 8.472, 16.59], [5.313, 6.714, 22.499], [4.44, 8.335, 15.141], [8.125, -0.29, 22.548], [5.076, 4.809, 18.391], [2.545, 1.461, 20.736], [10.496, 4.942, 18.457], [4.102, 2.952, 18.121], [4.068, -0.007, 17.996], [0.066, 6.713, 22.494], [8.125, 3.211, 22.547], [4.017, 8.459, 22.124], [6.682, 6.711, 21.025], [3.337, 8.211, 17.392], [0.018, 4.966, 20.536], [2.182, 9.991, 17.141], [7.793, 1.461, 20.737], [3.832, 1.59, 13.587], [8.548, 8.265, 17.165], [7.856, 3.354, 17.242], [1.433, 3.211, 21.019], [4.999, 8.639, 18.44], [8.124, 6.71, 22.55], [5.313, -0.288, 22.498], [7.794, 4.962, 20.736], [3.44, 3.476, 15.3], [5.374, 1.459, 18.444], [7.796, 8.46, 20.737], [5.314, 3.212, 22.499], [4.017, 4.96, 22.125], [8.679, 5.412, 17.755], [1.36, 3.335, 18.906], [4.018, 1.459, 22.126], [7.814, 10.139, 16.989], [5.986, 6.759, 18.7], [0.018, 8.465, 20.536], [5.267, 4.965, 20.542], [3.395, 5.342, 17.557], [0.065, 3.212, 22.492], [2.872, 3.212, 22.547], [5.461, 7.98, 13.547], [9.325, 0.521, 17.69], [0.246, 1.544, 18.49], [8.745, 3.179, 15.587], [6.682, -0.29, 21.026], [6.473, 10.091, 18.842], [6.47, 3.24, 18.965], [9.387, 3.086, 18.471], [2.873, -0.29, 22.548], [1.926, 6.698, 16.581], [0.018, 1.466, 20.534], [2.546, 8.461, 20.733], [1.333, -0.199, 18.905], [9.269, 4.96, 22.121], [6.681, 3.211, 21.025], [5.266, 1.466, 20.541], [2.501, 3.458, 16.97], [1.681, 1.531, 17.023], [2.872, 6.71, 22.546], [7.392, 6.677, 16.925], [2.545, 4.961, 20.735], [2.736, 3.881, 12.826], [0.996, 4.809, 16.685], [7.805, 2.134, 13.364], [9.772, 4.88, 13.218], [6.314, 2.297, 11.888], [9.529, 1.192, 14.023], [9.619, 8.15, 15.089], [7.821, 4.374, 13.886], [6.327, 4.792, 16.822], [7.158, 6.235, 12.228]]}, "notes_on_the_results": {"known_limit": "Where our DFT code holds a lanthanide's 4f shell in the core, it uses pslibrary's PAW files with an added f projector. That projector was set by agreement with VASP, so a repeat in VASP isn't wholly independent. "}, "run_times": ["melt and quench of 2 cells with the learned potential PET-MAD, 64 runs (154 atoms): 1,922 to 4,210 s each on 4 vCPUs (AMD EPYC, Intel Xeon).", "r²SCAN relaxation in VASP, 128 runs (154 atoms): 624 to 10,352 s each on 16 vCPUs (AMD EPYC, Intel Xeon).", "HSE06 single point in VASP, 4 runs (154 atoms): 999 to 1,909 s each on 16 vCPUs (AMD EPYC, Intel Xeon)."]}